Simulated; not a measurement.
{"formula": "MgF2", "space_group": "P4_2/mnm", "property": "relaxed structure and ground state", "method": {"name": "r²SCANh", "program": "dft", "in_general": "The crystal is relaxed with density functional theory in a plane-wave PAW code, using r²SCANh, a hybrid of r²SCAN with a tenth of exact exchange, with spin. DFT starts from a learned potential's guess (PET-MAD or PET-OMat) where that lies near the starting structure, and from the starting structure too where the guess goes far. A few collinear magnetic orders are tried wherever a moment survives, and the relaxation keeps the starting symmetry unless such an order lowers it. All this is at 0 K, for perfectly ordered crystals, without zero-point energy, spin–orbit coupling, a Hubbard U or long-range dispersion forces. Here r²SCAN relaxes each crystal first and searches its magnetic orders. r²SCANh then relaxes it again on a coarser k-mesh, and its energy is corrected to the usual mesh by the change that r²SCAN shows between the two. That leaves an error of about 2 meV per atom in an insulator, and up to 20 in a metal. Where both functionals give a crystal no moments and a gap of over 0.15 eV, and r²SCAN shows that the coarser mesh displaces its structure, that is corrected in the same way."}, "values": {"volume_Å3_per_atom": 10.76, "density_g_per_cm3": 3.21, "formation_energy_eV_per_atom": -3.876, "band_gap_eV": 9.22, "least_direct_gap_eV": 9.22, "magnetic_order": "none"}, "structure": {"cell": {"a": 4.609, "c": 3.038}, "sites": [["Mg", "2a", 0, 0, 0], ["F", "4f", 0.303, 0.303, 0]], "relaxed_in": "r²SCANh", "starting_structure": "a measured one from the Crystallography Open Database", "before_relaxation": {"space_group": "P4_2/mnm", "cell": {"a": 4.625, "c": 3.052}, "sites": [["Mg", "2a", 0, 0, 0], ["F", "4f", 0.303, 0.303, 0]]}}, "measured": ["Measured at an unlisted temperature: a = 4.625 Å and c = 3.052 Å (Baur, Acta Crystallographica, 1956; COD 9007434). The relaxed volume is 1.1% smaller. In the measured cell, the relaxed fractional coordinates put every atom within 0.01 Å of its measured place."], "notes_on_the_results": {"notes": ["Relaxed MgF₂: space group P4_2/mnm, 6 atoms in the primitive cell, 10.76 Å³ per atom, 3.21 g/cm³", "Neighbours: Mg has 6 F (2 at 1.97 and 4 at 1.99 Å) [MgF₆ octahedron, angles 80 to 100°]. F has 3 Mg (1 at 1.97 and 2 at 1.99 Å). The shortest Mg–Mg distance is 3.04 Å.", "Formation energy: −3.876 eV per atom, from hcp Mg (space group P6_3/mmc) and F₂ molecules.", "Magnetism: no moments.", "r²SCAN had relaxed the crystal to 10.85 Å³ per atom.", "Band gap (r²SCANh): 9.22 eV, direct, at Γ. On this structure r²SCAN's gap is 8.13 eV, and direct."]}, "run_times": {"this_calculation": ["r²SCAN single point, 4 runs (6 atoms): from 1 s (54 k-points) to 5 s (128 k-points, spin-polarised) on 4 vCPUs (Intel Xeon), summing to 12 s.", "r²SCAN relaxation (6 atoms, 128 k-points, 4 steps): 6 s on 4 vCPUs (Intel Xeon).", "r²SCANh relaxation (6 atoms, 54 k-points, 4 steps): 22 s on 16 vCPUs (Intel Xeon).", "r²SCAN single point with band energies, 2 runs (6 atoms, 128 k-points): 2 s (bands at 3 k-points) and 3 s (bands at 108 k-points) on 4 vCPUs (Intel Xeon).", "r²SCANh single point with band energies (6 atoms, 108 k-points, bands at 2 k-points): 36 s on 16 vCPUs (Intel Xeon).", "Together these used 17 vCPU-minutes."]}}